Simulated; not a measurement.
{"formula": "AgAu", "space_group": "I4_1/amd", "property": "plasma frequency and Fermi velocity", "method": {"name": "r²SCAN", "program": "The DFT code and BoltzTraP2 26.3.1", "known_error": "In our tests on 28 metals, its plasma frequencies missed the measured ones by 13% in the median and were mostly too high, most of all in the magnets Fe and FeSn, at 1.7 and 2.6 times the measured."}, "notes": ["BoltzTraP2 interpolated the bands from 657 irreducible k-points. The sums over the Fermi surface are at 300 K, without spin–orbit coupling. The plasma frequency is Drude's, unscreened. All electrons are taken to have one mean free path λ, which isn't calculated. Correlations that make electrons heavier are left out."], "values": {"plasma_frequency_eV": 8.38, "rms_fermi_velocity_1e5_m_per_s": 13.5, "resistivity_times_mean_free_path_1e-16_ohm_m2": 9.66, "lowest_plasma_frequency_eV": 8.11, "highest_plasma_frequency_eV": 8.9, "resistivity_times_mean_free_path_along_best_axis_1e-16_ohm_m2": 8.45, "resistivity_times_mean_free_path_along_worst_axis_1e-16_ohm_m2": 10.4}, "measured": ["Measured on Au0.5Ag0.5 (alloy, Fm-3m): plasma energy 9.02 eV (film, Drude term of a Drude plus two-critical-point model)."], "structure": {"origin_choice": 2, "cell": {"a": 4.116, "c": 8.216}, "sites": [["Ag", "4a", 0, 0.75, 0.125], ["Au", "4b", 0, 0.25, 0.375]], "relaxed_in": "r²SCAN", "starting_structure": "a calculated one from the Alexandria database"}, "ground_state": {"method": "r²SCAN", "program": "dft", "energy_above_hull_meV_per_atom": 0, "magnetic_order": "none"}, "notes_on_the_results": {"notes": ["The plasma frequency is 8.11 eV in the ab plane and 8.90 along c, with a root mean square of 8.38. On their own k-mesh, these sums have 0.26 states per eV and atom at the Fermi level.", "The resistivity times λ is 10.4 × 10⁻¹⁶ Ω m² in the ab plane and 8.45 along c, with a harmonic mean of 9.66.", "The remaining notes are on the crystal's structure and ground state.", "The crystal's relaxation began in space group Fddd with 4 atoms in the primitive cell, and ended within 0.03 Å of the higher symmetry of space group I4_1/amd."]}, "run_times": {"this_property": ["r²SCAN single point with band energies, 5 runs (4 atoms, 600 k-points): from 10 s (bands at 105 k-points) to 18 s (bands at 657 k-points) on 4 vCPUs (AMD EPYC), summing to 67 s.", "BoltzTraP2, band interpolation and Boltzmann transport, 3 runs (4 atoms, 3 bands): from 7 s (657 irreducible k-points) to 8 s (278 irreducible k-points) on 4 vCPUs (AMD EPYC), summing to 23 s.", "Together these used 6.0 vCPU-minutes."]}}